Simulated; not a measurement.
{"formula": "NiPdAuZn", "space_group": "F-43m", "property": "orbital make-up of the electronic states", "method": {"name": "r²SCAN, with Löwdin's projections of the states", "program": "our DFT code", "known_error": "In our tests on 61 crystals, our DFT code and VASP agreed within 0.05 eV on a centre and 1 point on a share nine times in ten, but another choice of orbitals often changes a share by 10 to 60% of itself, and typically moves a centre by 0.1 eV, or by 0.3 for an early metal's d and 0.7 for a metal's p."}, "notes": ["Our DFT code projects the states on free atoms' orbitals, made orthogonal by Löwdin's method, and our own script averages over energy, so counts and shares are approximate.", "A shell's centre is the mean energy of the middle 80% of its filled states, over all its element's atoms, and its marks are the means around their 10% and 90% points. Its count includes its share of the bonds, so a formally empty shell has one too.", "In our tests against measurement (in arXiv:1505.05245 and arXiv:2007.11150), r²SCAN put the d states of Zn and Cd 1.6 to 3.2 eV too high.", "Energies are from the Fermi level, and states are counted down to −12 eV, or −17 for Zn 3d. A shell may have gaps between its marks, so its centre is a mean and needn't be a level. Weight in a distant band can pull a mark far out, and the centre too.", "Densities of states are of both spins, and are converged to about 5%, except beside narrow peaks and in dips. Those at the Fermi level are averaged over about 0.1 eV, so beside a steep edge they take in its tail.", "The rest of the states lies in shells that aren't named, such as most elements' outer s, or in no orbital, as between the atoms. Most metals' empty p shells aren't projected on, so their neighbours' counts and shares take in part of that weight.", "These states are calculated without spin–orbit coupling, which would split Au 5d."], "caution": "The crystal's structure or ground state is in some doubt; see the notes after the results.", "values": {"filled_shells": {"Ni 3d": {"electrons_per_atom": 9.0, "centre_eV": -1.09, "lower_mark_eV": -3.3, "upper_mark_eV": -0.4}, "Pd 4d": {"electrons_per_atom": 9.5, "centre_eV": -3.0, "lower_mark_eV": -5.3, "upper_mark_eV": -1.1}, "Au 5d": {"electrons_per_atom": 9.7, "centre_eV": -5.01, "lower_mark_eV": -6.7, "upper_mark_eV": -2.7}, "Zn 3d": {"electrons_per_atom": 10.0, "centre_eV": -7.5, "lower_mark_eV": -7.7, "upper_mark_eV": -6.3}}, "states_at_the_fermi_level_per_eV_per_atom": 0.51, "mean_states_per_eV_per_atom_in_ranges_from_the_fermi_level": {"−1.5 to 0 eV": 1.54, "−0.3 to 0 eV": 0.68, "0 to 0.3 eV": 0.46, "0 to 1.5 eV": 0.35}, "shares_at_the_fermi_level_percent": {"Ni 3d": 51, "Pd 4d": 14, "Au 5d": 5, "the rest": 29}, "states_at_the_fermi_level_per_eV_per_atom_of_its_element": {"Ni 3d": 1.04, "Pd 4d": 0.29, "Au 5d": 0.1, "Zn 3d": 0.006}}, "structure": {"cell": {"a": 6.067}, "sites": [["Ni", "4a", 0, 0, 0], ["Pd", "4c", 0.25, 0.25, 0.25], ["Au", "4d", 0.75, 0.75, 0.75], ["Zn", "4b", 0.5, 0.5, 0.5]], "relaxed_in": "r²SCAN", "starting_structure": "a calculated one from the Alexandria database"}, "ground_state": {"method": "r²SCAN", "program": "our DFT code", "energy_above_hull_meV_per_atom": 116, "magnetic_order": "antiferromagnetic", "kind_of_order_is_decided_in_this_method": false}, "notes_on_the_results": {"notes": ["Within 1.5 eV of the Fermi level the density of states, per eV and atom and averaged over about 0.1 eV, is highest (3.07) at −0.90 eV. It stays above half of that from −1.13 to −0.43 eV. Within 1.5 eV of the Fermi level it is lowest (0.26) at the upper end of that range.", "The remaining notes are on the crystal's structure and ground state.", "The magnetic order is undecided, since the lowest states are too close to rank with confidence. DFT often gives a metal weak moments that the real one lacks, so this one's may not be real."]}, "run_times": {"this_property": ["Our DFT code, r²SCAN single point with density of states (8 atoms, 10×10×10 k-mesh, 18×18×18 k-mesh for the density of states, spin-polarised): 75 s on 16 vCPUs (AMD EPYC)."]}}